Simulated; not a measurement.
{"formula": "Ti8S3", "space_group": "C2/m", "property": "Bader charges", "method": {"name": "r²SCAN, with Bader's analysis of the density", "program": "our DFT code", "known_error": "In our tests on over 100 crystals, our DFT code's and VASP's mean charges of an element differed by 0.01 e in the median, and by about 0.3 e at most, in perchlorates, where our DFT code's match a calculation with all the electrons."}, "notes": ["Sites are numbered by element in the order of the structure's list, and are given only where an element's atoms differ by 0.05 e or more.", "A Bader charge is not an oxidation state: in a salt it's usually smaller, and in an alloy it also counts how the atoms share the space.", "Our own script averages the atoms' charges, and gives any maximum of the density on a bond between two like atoms of a non-metal or metalloid to those atoms.", "Electrons between the atoms, as in an electride, count as an atom's unless the density has a maximum there.", "The remaining notes are on the crystal's structure and ground state.", "r²SCAN can give a metal moments that are too large, or that the real one lacks, and can choose the wrong order."], "caution": "The crystal's structure or ground state is in some doubt; see the notes after the results.", "values": {"mean_charges_e": {"Ti": 0.64, "S": -1.71}, "charges_of_unlike_sites_e": {"Ti1": 0.87, "Ti2": 0.55, "Ti3": 0.78, "Ti4": 0.97, "Ti5": 0.46, "Ti6": 0.37, "Ti7": 0.42, "Ti8": 0.76, "Ti9": 0.53, "Ti10": 0.78, "Ti11": 0.46, "Ti12": 0.85, "Ti13": 0.15, "Ti14": 0.82, "Ti15": 0.6, "Ti16": 0.9, "S1": -1.61, "S2": -1.73, "S3": -1.83, "S4": -1.72, "S5": -1.7, "S6": -1.67}, "mean_basin_volumes_Å3": {"Ti": 13.7, "S": 19.1}}, "structure": {"cell": {"a": 24.968, "b": 3.317, "c": 19.182, "beta": 122.84}, "sites": [["Ti", "4i", 0.0092, 0, 0.4119], ["Ti", "4i", 0.0111, 0, 0.9256], ["Ti", "4i", 0.0602, 0, 0.7807], ["Ti", "4i", 0.1527, 0, 0.7017], ["Ti", "4i", 0.1632, 0, 0.3445], ["Ti", "4i", 0.2001, 0, 0.9684], ["Ti", "4i", 0.2345, 0, 0.5405], ["Ti", "4i", 0.2821, 0, 0.8929], ["Ti", "4i", 0.2957, 0, 0.3726], ["Ti", "4i", 0.3042, 0, 0.75], ["Ti", "4i", 0.3291, 0, 0.1618], ["Ti", "4i", 0.3781, 0, 0.5689], ["Ti", "4i", 0.4051, 0, 0.0851], ["Ti", "4i", 0.4213, 0, 0.9288], ["Ti", "4i", 0.4315, 0, 0.4444], ["Ti", "4i", 0.4496, 0, 0.7777], ["S", "4i", 0.0541, 0, 0.3231], ["S", "4i", 0.107, 0, 0.1847], ["S", "4i", 0.1289, 0, 0.5324], ["S", "4i", 0.1302, 0, 0.0284], ["S", "4i", 0.257, 0, 0.2206], ["S", "4i", 0.4277, 0, 0.3092]], "relaxed_in": "r²SCAN", "starting_structure": "a measured one from the Crystallography Open Database"}, "ground_state": {"method": "r²SCAN", "program": "our DFT code", "energy_above_hull_meV_per_atom": 10, "magnetic_order": "ferrimagnetic", "kind_of_order_is_decided_in_this_method": false}, "notes_on_the_results": {"notes": ["The remaining notes are on the crystal's structure and ground state.", "The magnetic order is undecided, since the lowest states are too close to rank with confidence."]}, "run_times": {"this_property": ["Our DFT code, r²SCAN single point with Bader charges (44 atoms, 160 k-points, spin-polarised): 9.7 min on 16 vCPUs (AMD EPYC)."]}}